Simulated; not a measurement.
{"formula": "Ag6PuF12", "space_group": "R-3", "property": "magnetic ground state among collinear orders", "method": {"name": "r²SCAN", "program": "dft", "known_error": "On compounds of Ce, Yb and the actinides in our tests, it told rightly whether a magnet has a net moment or is an antiferromagnet in 29 of 41, and gave moments to 30 of 43 that have no magnetic order."}, "notes": ["The moments are spins alone, and a site's is that within a sphere whose radius is about 0.4 of its atom's shortest bond.", "A label such as F1 counts that element's sites, in the structure's order.", "The values with spin–orbit coupling rest on a further run, with no atom moved and the spins started along c. All the others leave it out. A small change in an actinide's spin doesn't show that the coupling matters little.", "The polarisation is averaged over about 0.1 eV.", "A partly filled 5f shell has several states in r²SCAN, and a calculation can end in one that is up to 0.1 eV per atom above the lowest, with another gap and another ranking of the magnetic orders.", "The moments on plutonium are the spins alone, without the orbital moment, which opposes the spin and is usually as large or larger. The real moments on plutonium, and their order, may be quite different, or they may vanish.", "The fillings of the 5f orbitals in these states weren't compared, so some of the difference between them may not be a coupling of the spins.", "Without a U, r²SCAN can turn an insulating oxide or halide with moments into a metal.", "r²SCAN can give a metal moments that are too large, or that the real one lacks, and can choose the wrong order."], "caution": "Some of these results are doubtful; see the notes after them.", "structure": {"cell": {"a": 10.333, "c": 9.751}, "sites": [["Ag", "18f", 0.0321, 0.2443, 0.639], ["Pu", "3a", 0, 0, 0], ["F", "18f", 0.0118, 0.2291, 0.3975], ["F", "18f", 0.0392, 0.1851, 0.8709]], "relaxed_in": "r²SCAN", "starting_structure": "a calculated one from the Alexandria database"}, "values": {"magnetic_order": "ferromagnetic", "kind_of_order_is_decided_in_this_method": true, "net_moment_μB_per_formula_unit": 2.0, "magnetisation_T": 0.078, "site_moments_μB": {"Ag": -0.22, "Pu": 3.48, "F1": -0.09}, "spin_polarisation_at_fermi_level_percent": 100, "whole_band_gap_of_the_insulating_spin_eV": 2.21, "with_spin_orbit": {"sizes_of_spin_moments_μB": {"Ag": 0.21, "Pu": 3.29}, "net_spin_moment_μB_per_formula_unit": 1.9}, "without_it_on_the_same_k_points": {"sizes_of_spin_moments_μB": {"Ag": 0.22, "Pu": 3.48}, "net_spin_moment_μB_per_formula_unit": 2.0}, "list_of_orders": [{"order": "parallel spins", "energy_meV_per_magnetic_atom": 0}, {"order": "spins opposed in 1/3 of the Pu–Pu pairs at 6.79 Å", "energy_meV_per_magnetic_atom": 38}, {"order": "spins opposed in all of the Pu–Pu pairs at 6.79 Å", "energy_meV_per_magnetic_atom": 42}, {"order": "spins opposed in 2/3 of the Pu–Pu pairs at 6.79 Å", "energy_meV_per_magnetic_atom": 51}]}, "ground_state": {"method": "r²SCAN", "program": "dft", "energy_above_hull_meV_per_atom": 56}, "notes_on_the_results": {"notes": ["By their coarse meshes of k-points, the list's energies can be several meV off.", "The pairs that F bridges at over 140° are Ag–F–Pu at 4.25 Å (141°), all opposed.", "This is the lowest state found from 14 collinear starts. The list's distances and energies, per Pu, are from rougher runs with fewer k-points, on the structure relaxed from parallel spins. With the full k-points, and relaxed only where that promised a gain, the best other state lies 38 meV per Pu higher.", "The ground state's Fermi level lies about 0.3 eV below a gap of about 0.7 eV, with 2 holes between them for every 19 atoms. It is a half-metal, with its gap in the minority spin. r²SCAN puts the filled 5f levels of plutonium too high and the empty ones too low, which can close a gap, and then makes its magnetic order and spin polarisation unreliable."]}}